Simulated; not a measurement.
{"formula": "Ca3Si2O7", "space_group": "P2_1/c", "property": "spin–orbit splittings at the band edges", "method": {"name": "r²SCAN with spin–orbit coupling", "program": "dft", "known_error": "In our tests on 11 semiconductors with no atom heavier than tellurium, r²SCAN's split-off energies were typically 5% under the measured ones (in Carrier and Wei, arXiv:cond-mat/0403409), while its gaps are usually too narrow, and its spin splittings have had only one test against measurement (Sakano et al., arXiv:1205.3005)."}, "notes": ["The bands, and so the gap, were made self-consistent with spin–orbit coupling, with no atom moved.", "The crystal has an inversion, which with time reversal keeps every level twofold, so no band's spins are split.", "The remaining notes are on the crystal's structure and ground state.", "The gap in r²SCAN is typically 20 to 30% too narrow, by our tests."], "values": {"r²SCAN_gap_without_the_coupling_eV": 5.09, "r²SCAN_gap_with_the_coupling_eV": 5.09, "valence_top_at": "Γ", "conduction_bottom_at": "Γ", "valence_spin_splitting_meV": 0, "valence_spin_splitting_coefficient_α_eV_Å": 0, "conduction_spin_splitting_meV": 0, "conduction_spin_splitting_coefficient_α_eV_Å": 0}, "structure": {"cell": {"a": 7.859, "b": 8.89, "c": 10.56, "beta": 119.5}, "sites": [["Ca", "4e", 0.2094, 0.0751, 0.1684], ["Ca", "4e", 0.285, 0.0929, 0.8411], ["Ca", "4e", 0.2896, 0.5587, 0.0089], ["Si", "4e", 0.0161, 0.2156, 0.4102], ["Si", "4e", 0.4324, 0.734, 0.296], ["O", "4e", 0.0266, 0.1036, 0.9015], ["O", "4e", 0.0671, 0.163, 0.5729], ["O", "4e", 0.1568, 0.1415, 0.3569], ["O", "4e", 0.21, 0.6542, 0.2029], ["O", "4e", 0.4213, 0.6021, 0.857], ["O", "4e", 0.451, 0.1021, 0.089], ["O", "4e", 0.4924, 0.2391, 0.3217]], "relaxed_in": "r²SCAN", "starting_structure": "a measured one from the Crystallography Open Database"}, "ground_state": {"method": "r²SCAN", "program": "dft", "energy_above_hull_meV_per_atom": 5, "magnetic_order": "none"}, "notes_on_the_results": {"notes": ["Without the coupling, neither edge is a threefold level that lies clear of the other bands, so no split-off energy is given."]}, "run_times": {"this_property": ["r²SCAN+SOC single point with band energies (48 atoms, 16 k-points, with a search for the band edges): 31 min on 16 vCPUs (AMD EPYC)."]}}